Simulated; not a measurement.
{"formula": "K2ZnBr4", "space_group": "P2_1", "property": "spin–orbit splittings at the band edges", "method": {"name": "r²SCAN with spin–orbit coupling", "program": "dft", "known_error": "In our tests on 11 semiconductors with no atom heavier than tellurium, r²SCAN's split-off energies were typically 5% under the measured ones (in Carrier and Wei, arXiv:cond-mat/0403409), while its gaps are usually too narrow, and its spin splittings have had only one test against measurement (Sakano et al., arXiv:1205.3005)."}, "notes": ["The bands, and so the gap, were made self-consistent with spin–orbit coupling, with no atom moved.", "The remaining notes are on the crystal's structure and ground state.", "The gap of a halide in r²SCAN+rVV10 is typically 25 to 35% too narrow, by our tests."], "structure": {"cell": {"a": 7.167, "b": 7.399, "c": 8.934, "beta": 108.71}, "sites": [["K", "2a", 0.2124, 0, 0.05], ["K", "2a", 0.2704, -0.0021, 0.571], ["Zn", "2a", 0.2189, 0.5308, 0.7961], ["Br", "2a", 0.0181, 0.2634, 0.7427], ["Br", "2a", 0.0241, 0.2702, 0.2703], ["Br", "2a", 0.4006, 0.5582, 0.073], ["Br", "2a", 0.419, 0.5506, 0.6272]], "relaxed_in": "r²SCAN+rVV10", "starting_structure": "a measured one from the Crystallography Open Database"}, "values": {"r²SCAN_gap_without_the_coupling_eV": 4.42, "r²SCAN_gap_with_the_coupling_eV": 4.32, "valence_top_at": "Γ", "conduction_bottom_at": "Γ", "valence_spin_splitting_meV": 0, "valence_spin_splitting_coefficient_α_eV_Å": 0.05, "conduction_spin_splitting_meV": 0, "conduction_spin_splitting_coefficient_α_eV_Å": "under 0.05"}, "ground_state": {"method": "r²SCAN+rVV10", "program": "dft", "energy_above_hull_meV_per_atom": 0, "magnetic_order": "none"}, "notes_on_the_results": {"notes": ["Without the coupling, neither edge is a threefold level that lies clear of the other bands, so no split-off energy is given.", "Spins at the valence edge: the band's two branches lie within 1 meV of each other. Near Γ they part by 2αk, with a linear coefficient α of 0.05 eV Å roughly along [3 0 1], under 0.05 along [0 0 1], and next to nothing at right angles to both. The spins keep mostly to one axis, roughly along [1 0 −3]. Their component along it makes up 91% of their squared length, with each direction of k weighted by its splitting squared. But the spin–orbit field that splits the branches keeps less to one axis than the spins do, since they follow it more fully along some axes than along others. The field's share, which is the largest α² over the sum of α² along α's three principal axes, is 84%, and counts as the overall share. Rashba's pattern makes up 78% of the spins' squared length, with the same weights.", "Spins at the conduction edge: the band's two branches lie within 1 meV of each other. Near Γ they have no splitting that is linear in k, or one with a coefficient under 0.05 eV Å. The fit gives about 0.005, which is too small to be resolved here."]}, "run_times": {"this_property": ["r²SCAN single point (14 atoms, 24 k-points): 12 s on 4 vCPUs (AMD EPYC).", "r²SCAN single point (14 atoms, 90 k-points): 12 s on 16 vCPUs (AMD EPYC).", "r²SCAN single point with band energies (14 atoms, 24 k-points, bands at 73 k-points): 16 s on 16 vCPUs (AMD EPYC).", "r²SCAN single point with band energies (14 atoms, 24 k-points, bands at 5 k-points): 26 s on 4 vCPUs (Intel Xeon).", "r²SCAN+SOC single point with band energies (14 atoms, 24 k-points, with a search for the band edges over many further k-points): 79 s on 16 vCPUs (AMD EPYC).", "Together these used 31 vCPU-minutes."]}}